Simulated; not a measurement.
{"formula": "CaZn4Ge2", "space_group": "P2/m", "property": "electric field gradients and quadrupole couplings", "method": {"name": "r²SCAN", "program": "dft", "known_error": "In our tests on 74 crystals, 83 quadrupole couplings of various elements lay typically 10% from the measured ones, and within 25% four times in five, though small ones can be far off."}, "notes": ["The gradients are for atoms at rest. Vzz is the tensor's principal value of largest size. A coupling is the size of eQVzz/h, for the isotope's tabulated quadrupole moment Q (Stone, IAEA, INDC(NDS)-0833, 2021). A site's number counts its element's sites in the structure's order."], "caution": "Some of these results are doubtful; see the notes after them.", "structure": {"cell": {"a": 4.093, "b": 4.073, "c": 7.706, "beta": 105.23}, "sites": [["Ca", "1a", 0, 0, 0], ["Zn", "2m", 0.3067, 0, 0.6136], ["Zn", "2n", 0.1857, 0.5, 0.3737], ["Ge", "2n", 0.4138, 0.5, 0.827]], "relaxed_in": "r²SCAN", "starting_structure": "a calculated one from the Alexandria database"}, "values": {"sites": {"Ca": {"Vzz_1e21_V_per_m2": 0.91, "asymmetry": 0.06, "isotope": "43Ca", "quadrupole_coupling_size_MHz": 0.895, "highest_NQR_line_MHz": 0.192}, "Zn1": {"Vzz_1e21_V_per_m2": 2.29, "asymmetry": 0.39, "Vzz_axis": "along a", "isotope": "67Zn", "quadrupole_coupling_size_MHz": 6.75, "highest_NQR_line_MHz": 1.97}, "Zn2": {"Vzz_1e21_V_per_m2": 2.35, "asymmetry": 0.51, "Vzz_axis": "along b", "isotope": "67Zn", "quadrupole_coupling_size_MHz": 6.95, "highest_NQR_line_MHz": 1.99}, "Ge": {"Vzz_1e21_V_per_m2": 9.66, "asymmetry": 0.07, "isotope": "73Ge", "quadrupole_coupling_size_MHz": 45.8, "highest_NQR_line_MHz": 7.62}}}, "ground_state": {"method": "r²SCAN", "program": "dft", "energy_above_hull_meV_per_atom": 58, "magnetic_order": "none"}, "notes_on_the_results": {"notes": ["At Ca and Ge, a coarser mesh of k-points may change the gradient by up to a quarter, or by 0.04 × 10²¹ V/m² where it is small.", "The remaining notes are on the crystal's structure and ground state.", "The crystal's structure is within 0.1 Å of space group Cmmm."]}, "run_times": {"this_property": ["r²SCAN single point with electric field gradients, 2 runs (7 atoms): 17 s (1,456 k-points) and 29 s (3,060 k-points) on 16 vCPUs (AMD EPYC)."]}}